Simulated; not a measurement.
{"formula": "TiP2S6", "space_group": "Fdd2", "property": "Bader charges", "method": {"name": "r²SCAN, with Bader's analysis of the density", "program": "our DFT code", "known_error": "In our tests on over 100 crystals, our DFT code's and VASP's mean charges of an element differed by 0.01 e in the median, and by about 0.3 e at most, in perchlorates, where our DFT code's match a calculation with all the electrons."}, "notes": ["A Bader charge is not an oxidation state: in a salt it's usually smaller, and in an alloy it also counts how the atoms share the space.", "Our own script averages the atoms' charges, and gives any maximum of the density on a bond between two like atoms of a non-metal or metalloid to those atoms.", "The remaining notes are on the crystal's structure and ground state.", "The gap in r²SCAN is typically 20 to 30% too narrow, by our tests."], "caution": "The crystal's structure or ground state is in some doubt; see the notes after the results.", "structure": {"cell": {"a": 7.948, "b": 11.274, "c": 21.169}, "sites": [["Ti", "8a", 0, 0, 0], ["P", "16b", 0.1087, 0.0625, 0.1635], ["S", "16b", 0.0188, 0.2292, 0.1739], ["S", "16b", 0.0308, 0.2723, 0.3294], ["S", "16b", 0.0159, 0.2159, 0.9865]], "relaxed_in": "r²SCAN", "starting_structure": "a measured one from the Crystallography Open Database"}, "values": {"mean_charges_e": {"Ti": 1.88, "P": 1.36, "S": -0.77}, "mean_basin_volumes_Å3": {"Ti": 9.0, "P": 11.0, "S": 32.7}}, "ground_state": {"method": "r²SCAN", "program": "our DFT code", "energy_above_hull_meV_per_atom": 0, "magnetic_order": "none"}, "notes_on_the_results": {"notes": ["The basins leave out 4% of the cell, where the density is under 0.001 electrons per bohr³.", "The remaining notes are on the crystal's structure and ground state.", "Its volume ends 9% larger and its cell's a ends 7% longer than in the measured structure from which it began, which is beyond the usual error."]}, "run_times": {"this_property": ["Our DFT code, r²SCAN single point with Bader charges (18 atoms, 96 k-points): 23 s on 4 vCPUs (AMD EPYC)."]}}